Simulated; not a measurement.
{"subject": "A step of wet etching: the Si–N bond of Si(NHSiH₃)(OH)₂–NHSiH₃, attacked in water by HF with H₃PO₄, with 3 further water molecules", "context": "The cluster is a free molecule that stands for one site of silicon nitride, with no lattice to hold it. The etchant is met in hot phosphoric acid with a fluoride. Clusters and etchants are crossed systematically, so this needn't be a workable etch, and one step's rate isn't a film's etch rate.", "cluster_smiles": "O[Si:1](O)(N[SiH3])[NH:2][SiH3]", "etchant_smiles": "[FH:3].OP(O)(O)=O", "numbered_atoms": "1 is the centre, 2 leaves it, and 3 or an atom like it attacks. Protons on N, O, S and halogens are free to move, so the names are of the starting forms.", "total_charge": 0, "method": {"search": "A learned potential (OrbMol-v2), with a correction for the solvent that we fitted to DFT, searched at random for the complexes, intermediates and saddles, with protons passing directly or by way of the other molecules. It kept only paths on which the named etchant breaks the named bond, though a water may bind the centre too, and which leave the cluster's other bonds whole. So an attack by another of the molecules, on another bond or on a capping group may be faster. Most of that search ran on a quicker network that we taught to copy the potential, which then refined the lowest. All structures are closed shells, so no path by way of radicals, or of the solid's own electrons and holes, was searched.", "structures_and_vibrations": "B3LYP-D4 in PySCF, in a C-PCM continuum of water with SMD's radii (but at least 2 Å for metals), then converged the lowest candidates, followed each saddle downhill to both its ends by relaxations in short steps, and gave the vibrations, by differences of its forces. Its basis is def2-SVP on H to F, and def2-TZVP on heavier atoms without the main groups' f functions, with diffuse functions on N, chalcogens and halogens. Every structure, vibration and energy here is from DFT or beyond. ", "energies": "Final energies are single points by PySCF, in the def2-TZVPD basis with density fitting, in SMD's continuum of water at 25 °C, with SMD18's radii for Br and I and at least 2 Å for each metal. Elements past Kr have def2's scalar-relativistic core potentials, and there is no other relativity, no spin–orbit coupling and no counterpoise correction. The second continuum is C-PCM, with 1.2 times the van der Waals radii (1.32 Å for H, and at least 2.4 Å for metals) and no surface tensions. The values in a vacuum are on the same structures. There most ions with two or more negative charges don't bind their last electrons, which only the basis holds in. CCSD(T) is a composite estimate of its basis limit in a vacuum, with ωB97M-V's solvation energy added: Hartree–Fock in quadruple zeta, MP2's correlation extrapolated from triple and quadruple zeta (both by PySCF), and Psi4's DLPNO-CCSD(T) less its local MP2 in triple zeta, with its normal cut-offs, but for a tight one on pairs and looser ones on triples. The bases are jun-cc-pV(n+d)Z for H, B to F and Al to Cl, cc-pwCVnZ for the d block, and aug-cc-pwCVnZ less its highest diffuse shell for the heavier p block, with core potentials from Cu on. The d block's outer cores and the heavier p block's d shells are correlated, and other cores are frozen. On 14 small reactions of ours, the local approximation was 0.014 eV (0.6% of their mean size) from canonical CCSD(T) on average, and at most 0.04 eV (3%), and bound every complex a little too weakly.", "charges_and_bond_orders": "Charges, Wiberg's bond orders (both in intrinsic atomic orbitals) and frontier levels are ωB97M-V's in SMD. Atoms are numbered by their lines in that point's own structure, and angles are in degrees.", "free_energies": "A free energy adds to each method's energy the zero-point and thermal terms of a rigid rotor and harmonic oscillator, with Grimme's free-rotor entropy for soft modes, at 1 mol/L. Each state is the lowest arrangement that was found for it, with no symmetry number or entropy of conformers, so values are for one bond. Changes of conformer and of hydrogen bonds, the moves of protons away from an intermediate's centre or within the reactants' and products' complexes, and a metal's uptake of water are all taken to be fast.", "barriers_and_rates": "The barrier is the largest rise in free energy along the path, from the separate reactants, their complex, or any intermediate that is reached before that rise's top. B3LYP-D4, with estimated thermal terms, judges which minima off the path are so reached. But where such a minimum seemed deep enough to raise the barrier, and its way in lay within about 30 kJ/mol of that top, ωB97M-V at 25 °C settles it for all methods. Every method's barrier is along the path that is lowest by ωB97M-V, which needn't be its own lowest. Rates are Eyring's, with no tunnelling or recrossing. The continuum is that of pure water at 25 °C at every temperature, which is a rough stand-in for a hot or concentrated bath, and its own entropy is counted in the energy. Bringing molecules together costs a gas's entropy here, so a barrier from the separate reactants probably grows too fast with temperature, by roughly 15 kJ/mol in 100 K, and these rates give no reliable activation energy."}, "known_errors": "These calculations missed their check against measurements, in every method. On 31 measured rates of molecules in water, ωB97M-V's barriers are 13 kJ/mol (17%) off on average, which is over a hundredfold in rate. It orders 49 of 53 clearly different pairs of molecules' rates rightly, but its differences are about as far off as the measured ones are large. Against 19 etch rates of Si, Ge and their compounds, each taken as one site's barrier, it's 27 kJ/mol (30%) off, and orders only 16 of 21 clear pairs rightly, so it doesn't predict selectivities. Its 22 activation energies are 30 kJ/mol (51%) too low on average. No molecule tested an oxidation, fluoride's attack on Si, or any bond of Si or Ge but Si–O, and nothing tested HfO₂, ZrO₂, a low-k film or any III–V compound but AlN. For Si–N bonds, ωB97M-V's barriers are 38 kJ/mol (40%) too low on average against six etch rates of silicon nitride, and they wrongly make it faster than silica in dilute HF. In our own tests, three new searches in place of the one, with an earlier and less thorough way of following them up, moved 102 barriers by 4 kJ/mol (6%) on average, 13 of them by over 10, and by at most 26. Converging and vibrating the structures again in a triple-zeta basis on every atom moved 21 smaller cases' barriers by 1.2 kJ/mol (1.4%) on average, and by at most 4. The forces leave out the grid's response. Adding it, on a finer grid, moved 34 structures' free energies by 0.3 kJ/mol on average (0.4% of a typical barrier), and by at most 3.", "separate_reactants": {"about": "The zero of every level is the cluster alone at 1 mol/L, and the etchant together with its waters at 1 mol/L, each in the continuum. That leaves out the coming together of HF and H₃PO₄ from a dilute bath, whose free energy is +3 kJ/mol by ωB97M-V at 1 mol/L, from three waters round each.", "cluster": {"centre": "Si2", "centre's_charge": 1.86, "centre's_neighbours": [{"atoms": "Si2–N6", "group": "NH(Si), which leaves", "length_ang": 1.708, "bond_order": 0.78, "charge": -1.21, "hydrogen_bonds_accepted": 0}, {"atoms": "Si2–O1", "group": "OH", "length_ang": 1.65, "bond_order": 0.75, "charge": -0.91, "hydrogen_bonds_accepted": 0, "angle_from_the_leaving_atom": 104}, {"atoms": "Si2–O3", "group": "OH", "length_ang": 1.652, "bond_order": 0.73, "charge": -0.91, "hydrogen_bonds_accepted": 0, "angle_from_the_leaving_atom": 115}, {"atoms": "Si2–N4", "group": "NH(Si)", "length_ang": 1.708, "bond_order": 0.77, "charge": -1.21, "hydrogen_bonds_accepted": 0, "angle_from_the_leaving_atom": 110}], "highest_filled_eV": -9.76, "lowest_empty_eV": 0.717}, "etchant_with_its_waters": {"molecules": "H₃PO₄ + HF + 3 H₂O", "highest_filled_eV": -11.449}}, "mechanism": "associative: the centre takes a new group, and the bond breaks afterwards", "lowest_path_found": [{"point": "the reactants' complex", "molecules": "Si₃H₁₁N₂O₂⁺ + H₃PO₄ + F⁻ + 3 H₂O", "free_energy_at_25_C_kJ_per_mol": {"ωB97M-V": 16.4, "PBE0-D3(BJ)": 5.3, "r²SCAN-D4": 3.4, "LC-ωPBE-D3(BJ)": 10.4, "ωB97M-V in C-PCM": 20.7}, "energy_without_thermal_terms_by_ωB97M-V_kJ_per_mol": -57.3, "centre": "Si2", "centre's_charge": 1.86, "centre's_neighbours": [{"atoms": "Si2–N6", "group": "NH₂(Si), which leaves", "length_ang": 1.85, "bond_order": 0.52, "charge": -0.97, "hydrogen_bonds_accepted": 0}, {"atoms": "Si2–O1", "group": "OH", "length_ang": 1.617, "bond_order": 0.82, "charge": -0.92, "hydrogen_bonds_accepted": 0, "angle_from_the_leaving_atom": 104}, {"atoms": "Si2–O3", "group": "OH", "length_ang": 1.613, "bond_order": 0.83, "charge": -0.93, "hydrogen_bonds_accepted": 0, "angle_from_the_leaving_atom": 106}, {"atoms": "Si2–N4", "group": "NH(Si)", "length_ang": 1.691, "bond_order": 0.82, "charge": -1.2, "hydrogen_bonds_accepted": 0, "angle_from_the_leaving_atom": 108}]}, {"point": "saddle 1", "what": "Between the two ends of its descents, Si2–F8 forms and H27 moves from F8 to O9.", "unstable_mode_per_cm": "173i", "that_mode_mostly_changes": ["F8–H27", "Si2–F8", "O9–H27"], "free_energy_at_25_C_kJ_per_mol": {"ωB97M-V": 38.5, "PBE0-D3(BJ)": 37.7, "r²SCAN-D4": 29.9, "LC-ωPBE-D3(BJ)": 39.6, "ωB97M-V in C-PCM": 38.9}, "energy_without_thermal_terms_by_ωB97M-V_kJ_per_mol": -36.4, "centre": "Si2", "centre's_charge": 1.84, "centre's_neighbours": [{"atoms": "Si2–N6", "group": "NH₂(Si), which leaves", "length_ang": 1.855, "bond_order": 0.54, "charge": -0.96, "hydrogen_bonds_accepted": 0}, {"atoms": "Si2–O1", "group": "OH", "length_ang": 1.619, "bond_order": 0.81, "charge": -0.92, "hydrogen_bonds_accepted": 0, "angle_from_the_leaving_atom": 102}, {"atoms": "Si2–O3", "group": "OH", "length_ang": 1.651, "bond_order": 0.72, "charge": -0.87, "hydrogen_bonds_accepted": 1, "angle_from_the_leaving_atom": 95}, {"atoms": "Si2–N4", "group": "NH(Si)", "length_ang": 1.695, "bond_order": 0.83, "charge": -1.19, "hydrogen_bonds_accepted": 0, "angle_from_the_leaving_atom": 102}, {"atoms": "Si2–F8", "group": "F", "length_ang": 2.438, "bond_order": 0.13, "charge": -0.62, "hydrogen_bonds_accepted": 1, "angle_from_the_leaving_atom": 171}], "other_changing_bonds": [{"atoms": "F8–H27", "length_ang": 1.222, "bond_order": 0.33}, {"atoms": "O9–H27", "length_ang": 1.133, "bond_order": 0.5}]}, {"point": "intermediate 1", "what": "an adduct", "molecules": "Si₃H₁₁N₂O₂F + H₃PO₄ + 3 H₂O", "free_energy_at_25_C_kJ_per_mol": {"ωB97M-V": -7.4, "PBE0-D3(BJ)": -5.0, "r²SCAN-D4": -11.0, "LC-ωPBE-D3(BJ)": -8.5, "ωB97M-V in C-PCM": 6.0}, "energy_without_thermal_terms_by_ωB97M-V_kJ_per_mol": -90.2, "note": "It's the same molecule as intermediate 2, but for its conformer and any protons away from the centre, with a like group named as the one that leaves. So no saddle need be crossed between them.", "centre": "Si2", "centre's_charge": 1.84, "centre's_neighbours": [{"atoms": "Si2–N6", "group": "NH₂(Si), which leaves", "length_ang": 2.015, "bond_order": 0.41, "charge": -0.94, "hydrogen_bonds_accepted": 0}, {"atoms": "Si2–O1", "group": "OH", "length_ang": 1.698, "bond_order": 0.64, "charge": -0.86, "hydrogen_bonds_accepted": 1, "angle_from_the_leaving_atom": 83}, {"atoms": "Si2–O3", "group": "OH", "length_ang": 1.663, "bond_order": 0.71, "charge": -0.89, "hydrogen_bonds_accepted": 1, "angle_from_the_leaving_atom": 92}, {"atoms": "Si2–N4", "group": "NH(Si)", "length_ang": 1.722, "bond_order": 0.78, "charge": -1.18, "hydrogen_bonds_accepted": 0, "angle_from_the_leaving_atom": 91}, {"atoms": "Si2–F8", "group": "F", "length_ang": 1.705, "bond_order": 0.5, "charge": -0.63, "hydrogen_bonds_accepted": 0, "angle_from_the_leaving_atom": 175}]}, {"point": "saddle 2", "what": "Between the two ends of its descents, Si2–N6 breaks.", "unstable_mode_per_cm": "110i", "that_mode_mostly_changes": ["Si2–N6"], "free_energy_at_25_C_kJ_per_mol": {"ωB97M-V": -0.7, "PBE0-D3(BJ)": 4.2, "r²SCAN-D4": -3.5, "LC-ωPBE-D3(BJ)": 4.1, "ωB97M-V in C-PCM": 7.2}, "energy_without_thermal_terms_by_ωB97M-V_kJ_per_mol": -65.8, "centre": "Si2", "centre's_charge": 1.91, "centre's_neighbours": [{"atoms": "Si2–N6", "group": "NH₂(Si), which leaves", "length_ang": 2.71, "bond_order": 0.12, "charge": -1.0, "hydrogen_bonds_accepted": 0}, {"atoms": "Si2–O1", "group": "OH", "length_ang": 1.657, "bond_order": 0.69, "charge": -0.86, "hydrogen_bonds_accepted": 1, "angle_from_the_leaving_atom": 77}, {"atoms": "Si2–O3", "group": "OH", "length_ang": 1.624, "bond_order": 0.77, "charge": -0.89, "hydrogen_bonds_accepted": 1, "angle_from_the_leaving_atom": 83}, {"atoms": "Si2–N4", "group": "NH(Si)", "length_ang": 1.699, "bond_order": 0.81, "charge": -1.19, "hydrogen_bonds_accepted": 0, "angle_from_the_leaving_atom": 81}, {"atoms": "Si2–F8", "group": "F", "length_ang": 1.641, "bond_order": 0.57, "charge": -0.6, "hydrogen_bonds_accepted": 0, "angle_from_the_leaving_atom": 177}], "other_imaginary_modes_counted_as_real_per_cm": ["24i"]}, {"point": "the products' complex", "molecules": "Si₂H₆NO₂F + H₂PO₄⁻ + SiH₆N⁺ + 3 H₂O", "free_energy_at_25_C_kJ_per_mol": {"ωB97M-V": -50.6, "PBE0-D3(BJ)": -56.1, "r²SCAN-D4": -59.5, "LC-ωPBE-D3(BJ)": -50.1, "ωB97M-V in C-PCM": -47.9}, "energy_without_thermal_terms_by_ωB97M-V_kJ_per_mol": -124.9, "centre": "Si2", "centre's_charge": 1.94, "centre's_neighbours": [{"atoms": "Si2–N6", "group": "NH₃(Si), which leaves", "length_ang": 3.735, "bond_order": 0, "charge": -0.8, "hydrogen_bonds_accepted": 0}, {"atoms": "Si2–O1", "group": "OH", "length_ang": 1.624, "bond_order": 0.78, "charge": -0.93, "hydrogen_bonds_accepted": 1}, {"atoms": "Si2–O3", "group": "OH", "length_ang": 1.629, "bond_order": 0.77, "charge": -0.9, "hydrogen_bonds_accepted": 1}, {"atoms": "Si2–N4", "group": "NH(Si)", "length_ang": 1.696, "bond_order": 0.8, "charge": -1.21, "hydrogen_bonds_accepted": 0}, {"atoms": "Si2–F8", "group": "F", "length_ang": 1.62, "bond_order": 0.61, "charge": -0.59, "hydrogen_bonds_accepted": 0}]}], "barrier": {"at_25_C_kJ_per_mol": {"ωB97M-V": 38.5, "PBE0-D3(BJ)": 37.7, "r²SCAN-D4": 29.9, "LC-ωPBE-D3(BJ)": 39.6, "ωB97M-V in C-PCM": 38.9}, "range_over_the_methods_kJ_per_mol": 9.7, "that_range_as_percent_of_ωB97M-V's_barrier": 25, "by_ωB97M-V_it_runs": "from the separate reactants to saddle 1", "its_parts_by_ωB97M-V_kJ_per_mol": {"energy_in_a_vacuum": -63.3, "the_continuum": 26.9, "zero_point_energy": 12.5, "thermal_enthalpy": -4.5, "minus_T_times_entropy": 67.0}, "the_same_rise_by_the_structures'_B3LYP-D4_kJ_per_mol": 35.2}, "rates": [{"celsius": 25, "barrier_by_ωB97M-V_kJ_per_mol": 38.5, "log10_of_the_rate_per_second_with_1_mol_per_L_of_etchant_with_its_parts_together": {"ωB97M-V": 6.0, "PBE0-D3(BJ)": 6.2, "r²SCAN-D4": 7.6, "LC-ωPBE-D3(BJ)": 5.9, "ωB97M-V in C-PCM": 6.0}}, {"celsius": 80, "barrier_by_ωB97M-V_kJ_per_mol": 51.0, "log10_of_the_rate_per_second_with_1_mol_per_L_of_etchant_with_its_parts_together": {"ωB97M-V": 5.3, "PBE0-D3(BJ)": 5.4, "r²SCAN-D4": 6.6, "LC-ωPBE-D3(BJ)": 5.2, "ωB97M-V in C-PCM": 5.3}}, {"celsius": 160, "barrier_by_ωB97M-V_kJ_per_mol": 69.1, "log10_of_the_rate_per_second_with_1_mol_per_L_of_etchant_with_its_parts_together": {"ωB97M-V": 4.6, "PBE0-D3(BJ)": 4.7, "r²SCAN-D4": 5.7, "LC-ωPBE-D3(BJ)": 4.5, "ωB97M-V in C-PCM": 4.6}}], "another_path": {"mechanism": "associative: the centre takes a new group, and the bond breaks afterwards", "points": ["the reactants' complex", {"point": "saddle 3", "what": "Between the two ends of its descents, Si2–F8 forms.", "unstable_mode_per_cm": "99i", "that_mode_mostly_changes": ["Si2–F8"], "free_energy_at_25_C_kJ_per_mol": {"ωB97M-V": 40.0, "PBE0-D3(BJ)": 43.3, "r²SCAN-D4": 37.4, "LC-ωPBE-D3(BJ)": 42.2, "ωB97M-V in C-PCM": 44.9}, "energy_without_thermal_terms_by_ωB97M-V_kJ_per_mol": -36.2, "centre": "Si2", "centre's_charge": 1.85, "centre's_neighbours": [{"atoms": "Si2–N6", "group": "NH(Si), which leaves", "length_ang": 1.694, "bond_order": 0.83, "charge": -1.18, "hydrogen_bonds_accepted": 0}, {"atoms": "Si2–O1", "group": "OH", "length_ang": 1.649, "bond_order": 0.74, "charge": -0.87, "hydrogen_bonds_accepted": 1, "angle_from_the_leaving_atom": 123}, {"atoms": "Si2–O3", "group": "OH", "length_ang": 1.638, "bond_order": 0.76, "charge": -0.93, "hydrogen_bonds_accepted": 0, "angle_from_the_leaving_atom": 103}, {"atoms": "Si2–N4", "group": "NH₂(Si)", "length_ang": 1.832, "bond_order": 0.55, "charge": -0.97, "hydrogen_bonds_accepted": 0, "angle_from_the_leaving_atom": 113}, {"atoms": "Si2–F8", "group": "F", "length_ang": 2.407, "bond_order": 0.13, "charge": -0.65, "hydrogen_bonds_accepted": 1, "angle_from_the_leaving_atom": 76}]}, {"point": "intermediate 2", "what": "an adduct", "molecules": "Si₃H₁₁N₂O₂F + H₃PO₄ + 3 H₂O", "free_energy_at_25_C_kJ_per_mol": {"ωB97M-V": -3.5, "PBE0-D3(BJ)": 0.1, "r²SCAN-D4": -7.2, "LC-ωPBE-D3(BJ)": -3.1, "ωB97M-V in C-PCM": 5.2}, "energy_without_thermal_terms_by_ωB97M-V_kJ_per_mol": -87.8, "note": "It's the same molecule as intermediate 1, but for its conformer and any protons away from the centre, with a like group named as the one that leaves. So no saddle need be crossed between them.", "centre": "Si2", "centre's_charge": 1.85, "centre's_neighbours": [{"atoms": "Si2–N6", "group": "NH(Si), which leaves", "length_ang": 1.726, "bond_order": 0.76, "charge": -1.19, "hydrogen_bonds_accepted": 0}, {"atoms": "Si2–O1", "group": "OH", "length_ang": 1.676, "bond_order": 0.68, "charge": -0.88, "hydrogen_bonds_accepted": 1, "angle_from_the_leaving_atom": 119}, {"atoms": "Si2–O3", "group": "OH", "length_ang": 1.673, "bond_order": 0.7, "charge": -0.91, "hydrogen_bonds_accepted": 0, "angle_from_the_leaving_atom": 123}, {"atoms": "Si2–N4", "group": "NH₂(Si)", "length_ang": 2.025, "bond_order": 0.4, "charge": -0.94, "hydrogen_bonds_accepted": 0, "angle_from_the_leaving_atom": 90}, {"atoms": "Si2–F8", "group": "F", "length_ang": 1.708, "bond_order": 0.49, "charge": -0.63, "hydrogen_bonds_accepted": 0, "angle_from_the_leaving_atom": 91}]}, "intermediate 1", "saddle 2", "the products' complex"], "barrier_at_25_C_kJ_per_mol": {"ωB97M-V": 40.0, "PBE0-D3(BJ)": 43.3, "r²SCAN-D4": 37.4, "LC-ωPBE-D3(BJ)": 42.2, "ωB97M-V in C-PCM": 44.9}}, "net_reaction": {"about": "That bond's reaction with the neutral reagent, between separate molecules in the continuum with no explicit water, each at 1 mol/L but for water, which is pure. Against eight measured equilibria, ωB97M-V's net reactions are 28 kJ/mol (109%) too favourable for the four in which HF replaces a borate's OH, and 6 (47%) off on average for the rest. Against the NBS tables (Wagman et al., J. Phys. Chem. Ref. Data 11, Suppl. 2, 1982), ωB97M-V in SMD hydrates a lone HF 14 kJ/mol (43%) too weakly, and a water 4 kJ/mol (16%) too strongly, which by itself makes the side with HF too high.", "smiles": "F + O[Si](O)(N[SiH3])N[SiH3] >> N[SiH3] + O[Si](O)(F)N[SiH3]", "free_energy_at_25_C_kJ_per_mol": {"ωB97M-V": -71.8, "PBE0-D3(BJ)": -67.1, "r²SCAN-D4": -76.9, "LC-ωPBE-D3(BJ)": -65.3, "CCSD(T)": -71.8, "ωB97M-V in C-PCM": -73.4}, "energy_without_thermal_terms_by_ωB97M-V_kJ_per_mol": -66.3}, "other_saddles_or_held_points": {"about": "These are the structures' own B3LYP-D4 energies, with no thermal terms, above the reactants' complex. None is on the paths above.", "list": [{"between": ["an adduct", "an adduct"], "is_a_saddle": true, "energy_kJ_per_mol": 8.3, "changing_bonds_ang": ["O–H 1.26", "O–H 1.16"]}, {"between": ["the products' complex", "an adduct"], "is_a_saddle": true, "energy_kJ_per_mol": 18.0, "changing_bonds_ang": ["O–H 1.52", "Si–N 3.01", "O–H 1.03"]}, {"between": ["intermediate 2", "an adduct"], "is_a_saddle": true, "energy_kJ_per_mol": 18.6, "changing_bonds_ang": ["N–H 1.31", "O–H 1.21"]}]}, "starts_in_the_search": 9092, "series": ["Si(OH)–NHSiH₃, with OH or NHSiH₃ on the centre, in which what changes is the number of NHSiH₃ groups on the centre", "Si(NHSiH₃)(OH)₂–NHSiH₃ with each etchant"], "structures_ang": {"the separate cluster": ["O 1.106 1.674 -1.715", "Si 0.167 0.816 -0.665", "O -0.962 1.800 0.033", "N 0.983 0.200 0.704", "Si 0.586 0.372 2.384", "N -0.464 -0.460 -1.607", "Si -0.858 -2.058 -1.063", "H 1.444 2.533 -1.421", "H -1.684 2.144 -0.513", "H 1.817 -0.357 0.514", "H -0.804 -0.066 2.664", "H 0.715 1.774 2.861", "H 1.528 -0.479 3.150", "H -0.614 -0.278 -2.601", "H -1.700 -2.701 -2.101", "H 0.344 -2.906 -0.843", "H -1.604 -2.008 0.219"], "the reactants' complex": ["O 1.025 1.322 -0.822", "Si 1.579 0.723 0.574", "O 2.695 -0.438 0.491", "N 2.104 1.948 1.614", "Si 1.444 3.541 1.866", "N 0.093 -0.067 1.343", "Si 0.099 -0.304 3.154", "F 2.140 -2.355 -1.083", "O -0.650 -2.065 -3.363", "P -1.101 -1.450 -1.996", "O -1.007 0.048 -1.953", "O -2.560 -1.980 -1.852", "O -0.267 -2.118 -0.847", "O 1.902 -2.027 -3.678", "O -3.992 -0.915 -0.001", "O -2.226 1.143 0.250", "H 0.296 0.850 -1.315", "H 2.547 -1.217 -0.130", "H 2.955 1.736 2.140", "H 0.033 3.512 1.415", "H 2.174 4.583 1.101", "H 1.516 3.876 3.307", "H -0.072 -0.970 0.858", "H -0.951 -1.300 3.441", "H 1.443 -0.788 3.518", "H -0.206 1.015 3.736", "H 0.771 -2.251 -0.978", "H 0.359 -2.019 -3.554", "H -2.397 2.097 0.253", "H -3.145 -1.552 -1.125", "H 2.145 -2.123 -2.719", "H 2.242 -1.160 -3.947", "H -3.502 -0.078 0.191", "H -4.864 -0.638 -0.324", "H -0.759 0.491 1.080", "H -1.865 0.927 -0.643"], "saddle 1": ["O 0.695 0.896 -0.985", "Si 0.633 0.975 0.631", "O 0.001 -0.345 1.395", "N 1.861 1.877 1.374", "Si 3.590 1.679 1.407", "N -0.846 2.058 0.914", "Si -1.803 1.849 2.454", "F 2.447 -0.653 0.556", "O 2.220 -2.453 -0.943", "P 0.901 -2.668 -1.701", "O -0.121 -3.476 -0.826", "O 1.344 -3.691 -2.833", "O 0.291 -1.409 -2.247", "O -2.345 -0.814 -2.083", "O -2.748 1.676 -1.061", "O -1.926 -2.066 0.331", "H 0.550 0.034 -1.460", "H 0.662 -1.039 1.556", "H 1.546 2.708 1.877", "H 4.168 1.454 0.063", "H 4.070 0.633 2.341", "H 4.106 2.981 1.912", "H -1.524 1.906 0.111", "H -0.841 1.741 3.566", "H -2.638 3.061 2.576", "H -2.623 0.639 2.282", "H 2.326 -1.577 -0.233", "H -0.568 3.044 0.813", "H -0.846 -2.925 -0.344", "H 0.620 -4.005 -3.403", "H -1.403 -1.055 -2.274", "H -2.875 -1.177 -2.808", "H -2.651 2.335 -1.765", "H -2.611 0.801 -1.503", "H -2.283 -1.610 -0.466", "H -1.377 -1.383 0.776"], "intermediate 1": ["O -1.000 -1.207 -0.767", "Si -1.131 0.448 -1.122", "O 0.292 1.189 -1.563", "N -2.586 1.348 -0.928", "Si -3.805 1.599 -2.133", "N -0.711 0.666 0.837", "Si -1.718 -0.273 2.009", "F -1.511 0.108 -2.748", "O 3.235 -2.806 1.412", "P 2.440 -1.886 0.570", "O 2.114 -0.502 1.274", "O 1.061 -2.540 0.185", "O 3.191 -1.484 -0.738", "O 1.481 -0.515 3.777", "O 2.222 2.064 0.141", "O 2.021 -0.489 -2.768", "H -1.279 -1.782 -1.496", "H 0.925 1.561 -0.900", "H -2.769 1.821 -0.045", "H -4.418 0.332 -2.606", "H -3.315 2.337 -3.326", "H -4.870 2.417 -1.494", "H 0.268 0.369 0.963", "H -3.066 -0.456 1.440", "H -1.041 -1.561 2.244", "H -1.794 0.516 3.258", "H 1.053 -1.347 4.039", "H -0.712 1.665 1.074", "H 1.892 -0.547 2.267", "H 0.324 -1.959 -0.180", "H 1.522 -1.159 -3.260", "H 2.256 -0.440 4.357", "H 3.017 2.268 -0.373", "H 2.400 1.196 0.558", "H 1.343 0.148 -2.420", "H 2.669 -1.095 -1.538"], "saddle 2": ["O -0.957 -1.157 -0.922", "Si -1.151 0.378 -1.513", "O 0.291 1.112 -1.652", "N -2.559 1.254 -1.141", "Si -3.903 1.632 -2.180", "N -0.722 0.783 1.132", "Si -1.741 -0.204 2.150", "F -1.459 0.071 -3.095", "O 3.171 -2.875 1.446", "P 2.455 -1.901 0.594", "O 2.209 -0.503 1.297", "O 1.047 -2.473 0.181", "O 3.258 -1.546 -0.697", "O 1.578 -0.513 3.807", "O 2.090 2.010 0.079", "O 2.230 -0.460 -2.763", "H -1.581 -1.836 -1.221", "H 0.862 1.478 -0.920", "H -2.639 1.623 -0.196", "H -4.551 0.407 -2.712", "H -3.500 2.467 -3.341", "H -4.880 2.384 -1.358", "H 0.257 0.496 1.173", "H -3.133 -0.166 1.639", "H -1.226 -1.590 2.112", "H -1.771 0.257 3.564", "H 1.081 -1.311 4.053", "H -0.756 1.789 1.311", "H 1.970 -0.539 2.286", "H 0.361 -1.876 -0.239", "H 1.804 -1.114 -3.338", "H 2.368 -0.530 4.372", "H 2.856 2.267 -0.457", "H 2.346 1.169 0.512", "H 1.503 0.136 -2.459", "H 2.789 -1.118 -1.507"], "the products' complex": ["O -0.065 1.598 1.065", "Si -1.176 2.002 -0.048", "O -0.950 1.296 -1.498", "N -2.692 1.694 0.649", "Si -3.153 1.599 2.324", "N -0.171 -1.349 1.262", "Si -1.526 -2.328 1.969", "F -1.017 3.574 -0.406", "O -0.023 -1.174 -1.510", "P 1.386 -1.351 -2.029", "O 1.487 -2.882 -2.487", "O 1.585 -0.575 -3.399", "O 2.497 -1.016 -1.065", "O 2.498 -2.217 1.384", "O 2.424 1.326 0.297", "O 1.164 2.008 -3.127", "H -0.180 -0.348 1.530", "H 3.087 -1.718 1.969", "H -3.476 1.668 -0.006", "H -2.954 2.886 3.039", "H -4.586 1.228 2.370", "H -2.347 0.572 3.030", "H -0.183 -1.344 0.207", "H -1.292 -3.710 1.509", "H -1.429 -2.199 3.435", "H -2.775 -1.761 1.430", "H 0.786 -1.709 1.505", "H -0.662 0.334 -1.520", "H 0.889 2.445 -3.948", "H 1.471 0.427 -3.335", "H 2.600 -1.798 0.492", "H 0.346 1.926 -2.585", "H 2.691 2.030 -0.314", "H 2.460 0.490 -0.238", "H 0.903 1.545 0.788", "H 2.382 -3.168 -2.740"], "saddle 3": ["O 0.209 -1.833 0.429", "Si -0.166 -0.529 1.364", "O 1.109 -0.373 2.381", "N -0.012 0.987 0.347", "Si -0.720 2.512 1.038", "N -1.493 -0.483 2.416", "Si -3.201 -0.722 2.182", "F -2.081 -0.726 -0.080", "O -1.719 0.295 -4.521", "P -0.986 -0.063 -3.160", "O -1.849 -1.145 -2.442", "O -0.809 1.173 -2.352", "O 0.350 -0.738 -3.627", "O 3.753 -0.398 1.629", "O 2.726 1.074 -0.433", "O 1.985 -1.246 -1.727", "H -0.528 -2.123 -0.134", "H 2.325 -0.381 -1.396", "H -0.422 0.877 -0.610", "H -0.256 2.620 2.433", "H -2.184 2.396 0.936", "H -0.197 3.613 0.204", "H -1.217 -0.396 3.396", "H -3.733 -0.688 3.578", "H -3.901 0.363 1.459", "H -3.582 -2.045 1.637", "H -1.996 -0.969 -1.407", "H -1.867 -0.447 -5.134", "H 3.226 1.836 -0.761", "H 1.006 1.139 0.148", "H 4.150 -1.243 1.363", "H 4.329 -0.052 2.329", "H 2.040 -0.432 2.068", "H 3.259 0.677 0.295", "H 1.014 -0.953 -2.865", "H 1.439 -1.576 -0.982"], "intermediate 2": ["O 0.761 0.231 1.270", "Si 1.977 -0.428 0.324", "O 2.996 -1.538 1.051", "N 0.833 -2.048 -0.086", "Si 0.530 -3.229 1.243", "N 2.035 -0.055 -1.360", "Si 2.824 1.303 -2.084", "F 2.996 0.891 0.696", "O -1.835 -0.860 -1.041", "P -2.814 -0.989 0.170", "O -1.780 -0.942 1.401", "O -3.700 0.290 0.270", "O -3.615 -2.228 0.133", "O -0.205 2.569 0.368", "O -2.764 2.456 1.225", "O -1.125 1.411 -1.899", "H -0.110 -0.208 1.331", "H 3.783 -1.147 1.459", "H 1.317 -2.545 -0.843", "H 1.625 -4.218 1.199", "H -0.764 -3.893 0.974", "H 0.491 -2.520 2.533", "H 1.499 -0.624 -2.011", "H 2.539 1.237 -3.542", "H 4.300 1.284 -1.907", "H 2.334 2.613 -1.583", "H -0.050 -1.724 -0.509", "H -1.558 0.088 -1.366", "H -2.163 -1.101 2.281", "H 0.407 3.318 0.425", "H -3.257 3.219 0.883", "H 0.259 1.786 0.765", "H -1.824 2.594 0.940", "H -3.286 1.165 0.631", "H -1.900 1.911 -2.201", "H -0.756 1.930 -1.139"]}, "run_times": ["search by a learned potential (OrbMol-v2) plus a model of solvation (36 atoms): 1,232 s on 32 vCPUs (AMD EPYC).", "convergence of saddles, with the descents to their ends, by B3LYP-D4 in C-PCM water, in PySCF, 7 runs (36 atoms): 937 to 2,963 s each on 16 vCPUs (AMD EPYC, Intel Xeon).", "relaxation of the lowest candidates by B3LYP-D4 in C-PCM water, in PySCF, 4 runs (36 atoms): 740 to 980 s each on 16 vCPUs (AMD EPYC).", "vibrations by B3LYP-D4 in C-PCM water, in PySCF, 14 runs (36 atoms): 680 to 1,383 s each on 32 vCPUs (AMD EPYC, Intel Xeon).", "def2-TZVPD single points in PySCF, in four functionals in SMD water, and in ωB97M-V also in C-PCM and a vacuum, 9 runs (36 atoms): 1,289 to 1,640 s each on 8 vCPUs (AMD EPYC, Intel Xeon).", "search by a learned potential (OrbMol-v2) plus a model of solvation, 3 runs (12 to 19 atoms): 90 to 689 s each on 16 vCPUs (AMD EPYC, Intel Xeon).", "relaxation of the lowest candidates by B3LYP-D4 in C-PCM water, in PySCF, 2 runs (17 to 19 atoms): 159 to 320 s each on 8 vCPUs (AMD EPYC, Intel Xeon).", "vibrations by B3LYP-D4 in C-PCM water, in PySCF, 2 runs (17 to 19 atoms): 153 to 299 s each on 16 vCPUs (AMD EPYC).", "search by a learned potential (OrbMol-v2) plus a model of solvation, 2 runs (2 to 7 atoms): 11 to 22 s each on 4 vCPUs (AMD EPYC).", "relaxation of the lowest candidates by B3LYP-D4 in C-PCM water, in PySCF, 3 runs (2 to 12 atoms): 12 to 185 s each on 4 vCPUs (AMD EPYC).", "vibrations by B3LYP-D4 in C-PCM water, in PySCF, 3 runs (2 to 12 atoms): 7 to 370 s each on 4 vCPUs (AMD EPYC).", "def2-TZVPD single points in PySCF, in four functionals in SMD water, and in ωB97M-V also in C-PCM and a vacuum, 5 runs (2 to 19 atoms): 11 to 360 s each on 4 vCPUs (AMD EPYC)."]}